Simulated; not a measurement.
{"formula": "Sr2PrCu2GaO7", "space_group": "Ima2", "property": "relaxed structure and formation energy", "method": {"name": "r²SCAN+U (U = 3 eV on Cu)", "program": "our DFT code", "known_error": "On oxides, oxysalts and halides of mono- and divalent Cu in our tests, each left out of the fit of its elements' energies, it missed measured formation enthalpies by 0.02 eV per atom on average. Its competing phases and elements may have used one too. Put on one zero, their energies agreed within 0.13 meV per atom in nine of ten, but about one magnetic run in fifty ended in another state."}, "notes": ["A learned potential took the relaxation's first steps, and DFT finished it. No distortion of lower symmetry was looked for, except any that an order of spins or orbitals brings, so the crystal may be unstable against one.", "The hull is built from a list of measured and predicted phases of these elements, in the same method. Most of those were relaxed by a learned potential and then loosely by DFT, which in a few left the potential's cell as it was.", "The energies of the metals with a U, and of O₂, F₂ and Cl₂, each have a shift that is fitted to measured formation enthalpies.", "A label such as O1 counts that element's sites, in the structure's order.", "Our list of phases has no other structure of this formula, so none was compared.", "Pr is calculated as trivalent, with its 4f electrons held in the core, so their moment and levels are left out. Its PAW file is pslibrary's, regenerated with an added f projector that was set by agreement with VASP.", "Holding 4f in the core leaves false steps in formation energy from one lanthanide to the next. In our tests against measurement, and relative to La₂O₃, the sesquioxides in plain r²SCAN are bound too weakly by 0.4 eV for each Pr, 0.25 for Nd and 0.1 for Sm, and too strongly by up to 0.1 for Tb to Er and 0.2 for Tm. Gd's and Lu's, with 4f in the valence, are 0.15 and 0.2 too weak on that scale. The steps are smaller in alloys. The energy above the hull mostly cancels these steps. A frozen 4f shell overstates the lanthanides' contraction. In our r²SCAN tests against measured cells, insulators' volumes were typically 2% too large with Pr or Nd and 1 to 2% too small with Dy to Tm, against 0.5% too large with Y, La or Lu. Pr's filled 4f level can really lie above the anions' bands, and narrow the gap greatly. Pr₂O₃'s measured optical gap is 3.9 eV (quoted by Boust et al., arXiv:2110.00400), while in our test HSE06 gave 5.3 with Pr's 4f shell frozen.", "In our tests on ten oxides and oxychlorides of divalent Cu, the gap in r²SCAN with a U missed measured ones by 0.4 eV on average, and was from 1.0 too narrow to 0.4 too wide.", "r²SCAN+U can choose the wrong magnetic order, or give one to a crystal that really has none."], "caution": "Some of these results are doubtful; see the notes after them.", "structure": {"cell": {"a": 22.993, "b": 5.569, "c": 5.456}, "sites": [["Sr", "8c", 0.1527, 0.0183, 0], ["Pr", "4a", 0, 0, 0.0039], ["Cu", "8c", 0.078, 0.5011, 0.0042], ["Ga", "4b", 0.25, 0.5711, 0.9659], ["O", "4b", 0.25, 0.6263, 0.6226], ["O", "8c", 0.0669, 0.248, 0.2528], ["O", "8c", 0.0696, 0.7505, 0.755], ["O", "8c", 0.1776, 0.0485, 0.5302]], "relaxed_in": "r²SCAN+U (U = 3 eV on Cu)", "before_relaxation": {"source": "a calculated one from the Materials Project", "space_group": "Ima2", "cell": {"a": 23.146, "b": 5.541, "c": 5.428}, "sites": [["Sr", "8c", 0.1527, 0.017, 0], ["Pr", "4a", 0, 0, 0.0022], ["Cu", "8c", 0.0766, 0.5009, 0.0028], ["Ga", "4b", 0.25, 0.57, 0.9652], ["O", "4b", 0.25, 0.6227, 0.6187], ["O", "8c", 0.0668, 0.2484, 0.2517], ["O", "8c", 0.0691, 0.7498, 0.7528], ["O", "8c", 0.1772, 0.0457, 0.5292]]}}, "values": {"formation_energy_eV_per_atom": -2.384, "energy_above_hull_meV_per_atom": 0, "band_gap_eV": 1.14, "gap_is_direct": false, "least_direct_gap_eV": 1.63, "density_g_per_cm3": 5.94, "volume_Å3_per_atom": 13.44, "magnetic_order_without_4f_moments": "antiferromagnetic", "kind_of_order_is_decided_in_this_method": true, "net_moment_without_4f_moments_μB_per_formula_unit": 0.0, "dimensions_of_bonding": 3, "is_polar": true, "nearest_neighbours_Å": {"Ga–O": 1.83, "Cu–O": 1.95, "Pr–O": 2.47, "Sr–O": 2.47}, "neighbours": {"Sr": "9 O at 2.47 to 3.21 Å and 3 Cu (1 at 3.19, 1 at 3.21 and 1 at 3.24 Å) [1 more O at 3.74 Å]", "Pr": "8 O at 2.47 to 2.53 Å [PrO₈ cube]", "Cu": "5 O (4 at 1.95 to 1.97 and 1 at 2.31 Å) [CuO₅ square pyramid]", "Ga": "4 O (2 at 1.83, 1 at 1.89 and 1 at 1.90 Å) [GaO₄ tetrahedron, angles 104 to 131°]", "O1": "2 Ga at 1.89 and 1.90 Å (126° apart) and 2 Sr at 2.47 Å", "O2 and O3": "2 Cu at 1.95 to 1.97 Å (165 to 169° apart), 2 Pr at 2.47 to 2.53 Å and 2 Sr at 2.72 to 2.80 Å", "O4": "1 Ga at 1.83 Å, 1 Cu at 2.31 Å and 4 Sr (2 at 2.49 to 2.63 and 2 at 2.95 to 3.21 Å)"}, "shortest_distances_of_other_pairs_Å": {"Pr–Cu": 3.26, "Sr–Ga": 3.35, "Ga–Ga": 3.38, "Sr–Pr": 3.51, "Cu–Cu": 3.59, "Sr–Sr": 3.76, "Pr–Pr": 3.9, "Cu–Ga": 3.98}, "lowest_mixture_of_other_formulas": [{"formula": "SrPrCuGaO5", "space_group": "Cc", "share_of_atoms": 0.692, "formation_energy_eV_per_atom": -2.552, "structure_is_from": "the Materials Project"}, {"formula": "SrCuO2", "space_group": "Cmcm", "share_of_atoms": 0.308, "formation_energy_eV_per_atom": -1.993, "structure_is_from": "the Materials Project"}], "energy_above_that_mixture_meV_per_atom": -3}, "notes_on_the_results": {"notes": ["The formation energy is relative to fcc Sr (ferromagnetic in r²SCAN, unlike the real metal; the moments lower it by about 8 meV per atom), double hcp Pr, Cu's fitted energy, α-Ga and O₂'s fitted energy.", "The relaxed crystal is itself among the listed phases, one from the Materials Project, and the Materials Project or the COD lists a sample in its space group.", "Occupations of the d shells' natural orbitals, out of 1 for each spin, with U = 3 eV on Cu: Cu, majority 1.00 × 3, 0.98, 0.97 and minority 1.00 × 3, 0.97, 0.42.", "The electrons with a U may settle in several states, and this is the lowest that a search found in this cell.", "The band gap is indirect, from a point near k = (0, 0.49, 0) to the zone-boundary point k = (0, 0.5, 0.5). The least direct gap lies at the zone-boundary point k = (0, 0.5, 0.5). Here k is in the reciprocal axes of the conventional cell."]}, "run_times": {"relaxation_and_ground_state": ["The learned potential PET-OMat, first guess at the structure, which DFT may not use (26 atoms): 8 s on 4 vCPUs (AMD EPYC).", "Our DFT code, r²SCAN+U single point, 5 runs (26 atoms): from 34 s (72 k-points, light settings) to 65 s (25 k-points, spin-polarised) on 4 vCPUs (AMD EPYC), summing to 4.1 min.", "Our DFT code, r²SCAN+U single point, 15 runs (spin-polarised): from 27 s (26 atoms, 72 k-points, light settings) to 85 s (52 atoms, 36 k-points, light settings) on 16 vCPUs (AMD EPYC), summing to 15 min.", "Our DFT code, r²SCAN+U search for the lowest filling of the orbitals, 2 runs (26 atoms, 9 k-points, spin-polarised, light settings): 34 s to 4.5 min each on 4 vCPUs (AMD EPYC).", "Our DFT code, r²SCAN+U relaxation, 2 runs (26 atoms, spin-polarised, 7 steps): 45 s (25 k-points) and 1.8 min (147 k-points) on 16 vCPUs (AMD EPYC).", "Our DFT code, r²SCAN+U single point with band energies, 5 runs (26 atoms, 147 k-points, spin-polarised): from 72 s (bands at 17 k-points) to 1.9 min (bands at 33 k-points) on 16 vCPUs (AMD EPYC), summing to 8.0 min.", "Together these used 7.5 vCPU-hours."]}}